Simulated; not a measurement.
{"formula": "Ce4Sb3", "space_group": "I-43d", "property": "electric field gradients and quadrupole couplings", "method": {"name": "r²SCAN+rVV10", "program": "dft", "known_error": "In our tests on 74 crystals, none a known magnet or with a U, 83 quadrupole couplings lay typically 10% from the measured ones, but small ones can be far off, and in four salts with nearly degenerate d orbitals Fe's Mössbauer splittings were mostly 1.6 to 3 times too large."}, "notes": ["The gradients are for atoms at rest. Vzz is the tensor's principal value of largest size. A coupling is the size of eQVzz/h, for the isotope's tabulated quadrupole moment Q (Stone, IAEA, INDC(NDS)-0833, 2021).", "Spin–orbit coupling is left out, which can move the gradients at and beside Ce and Sb. In our tests it moved some heavy elements' by next to nothing, and Bi's in Bi₂Se₃ by over half.", "The gradients are those of the magnetic state, whose order, uneven filling of the orbitals or slight distortion can give a site a gradient or an asymmetry that the structure's symmetry forbids. Where it makes a site's atoms differ, the largest is given. An NQR line leaves out the hyperfine field of that order, which would split it.", "The remaining notes are on the crystal's structure and ground state.", "r²SCAN leaves the 4f electron of trivalent Ce at the Fermi level, which can make an insulator a metal. A partly filled 4f shell has several states in r²SCAN, and a calculation can end in one that is up to 0.1 eV per atom above the lowest.", "r²SCAN+rVV10 can give a metal moments that are too large, or that the real one lacks, and can choose the wrong order."], "caution": "The crystal's structure or ground state is in some doubt; see the notes after the results.", "structure": {"cell": {"a": 9.579}, "sites": [["Ce", "16c", 0.0721, 0.0721, 0.0721], ["Sb", "12a", 0.375, 0, 0.25]], "relaxed_in": "r²SCAN+rVV10", "starting_structure": "a calculated one from the Materials Project"}, "values": {"sites": {"Ce": {"Vzz_1e21_V_per_m2": null}, "Sb": {"Vzz_1e21_V_per_m2": 6.19, "asymmetry": 0.0, "Vzz_axis": "along ⟨100⟩", "isotope": "121Sb", "quadrupole_coupling_size_MHz": 81.3, "highest_NQR_line_MHz": 24.4}}}, "ground_state": {"method": "r²SCAN+rVV10", "program": "dft", "energy_above_hull_meV_per_atom": 0, "magnetic_order": "ferromagnetic", "kind_of_order_is_decided_in_this_method": false}, "notes_on_the_results": {"notes": ["In 10²¹ V/m², Vzz comes out as −3.74 (asymmetry 0.00) at Ce. That isn't given as a value, since the f shell may be partly filled, and this calculation can't be relied on for which of its orbitals are filled.", "Among the atoms of Sb, Vzz lies along 3 different directions.", "By Löwdin's projections, Sb's p orbital along the axis of Vzz holds 1.26 electrons, and the two across it 1.27 each on average. These counts move charge from anions to cations, so they compare only between sites with like neighbours, and to about 0.03 electron. In our tests an imbalance of under 0.2 electron followed the gradient poorly.", "The remaining notes are on the crystal's structure and ground state.", "The magnetic order is undecided, since the states that were compared may fill their orbitals differently."]}, "run_times": {"this_property": ["r²SCAN+rVV10 single point with electric field gradients, 2 runs (14 atoms, spin-polarised): 5.7 min (6×6×6 k-mesh) and 7.8 min (8×8×8 k-mesh) on 16 vCPUs (AMD EPYC).", "r²SCAN+rVV10 single point (14 atoms, 6×6×6 k-mesh, spin-polarised): 6.8 min on 16 vCPUs (AMD EPYC).", "Together these used 5.4 vCPU-hours."]}}